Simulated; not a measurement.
{"formula": "HfCl3", "space_group": "P6_3/mcm", "property": "orbital make-up of the electronic states", "method": {"name": "r²SCAN+rVV10, with Löwdin's projections of the states", "program": "our DFT code", "known_error": "In our tests on 61 crystals, our DFT code and VASP agreed within 0.05 eV on a centre and 1 point on a share nine times in ten, but another choice of orbitals often changes a share by 10 to 60% of itself, and typically moves a centre by 0.1 eV, or by 0.3 for an early metal's d and 0.7 for a metal's p."}, "notes": ["Our DFT code projects the states on free atoms' orbitals, made orthogonal by Löwdin's method, and our own script averages over energy, so counts and shares are approximate.", "A shell's centre is the mean energy of the middle 80% of its filled states, over all its element's atoms, and its marks are the means around their 10% and 90% points. Its count includes its share of the bonds, so a formally empty shell has one too.", "Energies are from the Fermi level, and states are counted down to −17 eV. A shell may have gaps between its marks, so its centre is a mean and needn't be a level. Weight in a distant band can pull a mark far out, and the centre too.", "Densities of states are of both spins, and are converged to about 5%, except beside narrow peaks and in dips. Those at the Fermi level are averaged over about 0.1 eV, so beside a steep edge they take in its tail.", "The rest of the states lies in shells that aren't named, such as most elements' outer s, or in no orbital, as between the atoms. Most metals' empty p shells aren't projected on, so their neighbours' counts and shares take in part of that weight.", "These states are calculated without spin–orbit coupling, which would split Hf 5d."], "caution": "Some of these results are doubtful; see the notes after them.", "values": {"filled_shells": {"Hf 5d": {"electrons_per_atom": 2.4, "centre_eV": -5.17, "lower_mark_eV": -7.6, "upper_mark_eV": -0.9}, "Cl 3p": {"electrons_per_atom": 5.3, "centre_eV": -6.2, "lower_mark_eV": -7.6, "upper_mark_eV": -5.0}}, "states_at_the_fermi_level_per_eV_per_atom": 0.1, "mean_states_per_eV_per_atom_in_ranges_from_the_fermi_level": {"−1.5 to 0 eV": 0.087, "−0.3 to 0 eV": 0.11, "0 to 0.3 eV": 0.23, "0 to 1.5 eV": 0.72}, "shares_at_the_fermi_level_percent": {"Hf 5d": 76, "Cl 3p": 18, "the rest": 6}, "states_at_the_fermi_level_per_eV_per_atom_of_its_element": {"Hf 5d": 0.31, "Cl 3p": 0.025}}, "structure": {"cell": {"a": 6.324, "c": 5.927}, "sites": [["Hf", "2b", 0, 0, 0], ["Cl", "6g", 0.3219, 0, 0.25]], "relaxed_in": "r²SCAN+rVV10", "starting_structure": "a calculated one from the Alexandria database"}, "ground_state": {"method": "r²SCAN+rVV10", "program": "our DFT code", "energy_above_hull_meV_per_atom": 38, "magnetic_order": "none"}, "notes_on_the_results": {"notes": ["Averaged over about 0.1 eV, the curve that gives the ranges' means has 0.020 at its own Fermi level, so the figures at the Fermi level depend much on how the states are smeared and sampled.", "Within 1.5 eV of the Fermi level the density of states, per eV and atom and averaged over about 0.1 eV, is highest (1.76) at +0.55 eV. It stays above half of that from +0.38 to +0.78 eV. Unaveraged, it is under 0.002, as in a gap or a very light band, from about −0.13 to +0.13 eV.", "The remaining notes are on the crystal's structure and ground state.", "The ground state's bands, in r²SCAN+rVV10, touch or overlap only slightly, and that functional can close a real gap.", "Spin–orbit coupling takes the ground state's density of states at the Fermi level from 0.10 to 0.16 per eV per atom."]}, "run_times": {"this_property": ["Our DFT code, r²SCAN+rVV10 single point with density of states (8 atoms, 180 k-points, 1,584-point k-mesh for the density of states): 22 s on 16 vCPUs (Intel Xeon)."]}}